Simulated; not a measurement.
{"material": "MoB on BeTe(001)", "family": "metallic compounds on III–V and II–VI semiconductors", "design": {"semiconductor": "BeTe", "face": "(001)", "contact": "MoB"}, "name": "MoB on BeTe(001)", "semiconductor": "BeTe", "semiconductor_face": "(001)", "contact": "MoB", "contact_structure": "relaxed from COD 9008953", "contact_space_group": "I4_1/amd", "spin": "none, so any magnetic order is left out", "terminating_element": null, "segregated_element": null, "method": "Periodic cells of alternating semiconductor and contact, each with two interfaces and its own orientation of the contact, which takes the strain. The learned potential PET-MAD chose each cell's endings and arrangement. Our DFT code then relaxed all but the semiconductor's middle in r²SCAN (PAW, 480 eV). A barrier joins r²SCAN's Fermi level to the bulk's HSE06 band edges through the electrostatic potential in that middle, with spin–orbit coupling in the valence edge. It and the interface energy are means of the cell's two interfaces. The interface energy is against the bulk semiconductor and the strained contact, whose strain energy is the learned potential's, at the chemical potentials given, and against the pure element for any added atoms. A relaxation has settled once its forces are under 0.12 eV/Å and the next step promises under 0.03 eV, or once they are under 0.35 eV/Å and two steps have gained under 0.03 eV.", "check_against_measurements": {"summary": "This method failed its comparison with measurements on such contacts. Against 47 published barriers of cleanly laid contacts on III–V crystals, nearly all pure metals and two on an antimony-covered face, it was 0.30 eV off (root mean square), and 0.19 eV too low on average. The difference between two contacts on one crystal was 0.22 eV off, which is worse than the 0.17 eV of predicting none, though the difference between two semiconductors under one metal did beat that. These compounds, the ordered alloys and interface energies are unchecked. So these values are this method's, and aren't known to be a real contact's.", "properties": {}}, "notes": ["with one cell, the barrier is that of the arrangement found, and another search could give a different one", "every interface is clean and at 0 K; the search lets the outer 3 to 4 Å of each crystal mix, which for a reactive metal can take up most or all of the contact, as that may be only 11 Å thick", "the search is short and can miss the lowest arrangement, and the barriers have no image lowering or band bending", "the k-mesh is shifted to leave out the zone's centre, so states at a band's very edge aren't sampled; a negative barrier means that the Fermi level lies in the band, and its size is rough", "VASP supplied the band edges' small steps from the k-mesh to the true extrema, and the spin–orbit shift", "the comparison with measurements above has no II–VI crystal; in a separate one, electron barriers on ZnS, ZnTe and CdTe were nearly 0.4 eV too low"], "caution": "Some of these results are doubtful; see the notes after them.", "electron_barrier_eV": 2.27, "hole_barrier_eV": 0.14, "hse06_band_gap_eV": 2.41, "interface_energy_J_per_m2": 2.09, "values_are": "means over the cells", "cells_without_a_result": 0, "barrier_standard_error_eV": 0.27, "barrier_standard_error_is": "from the difference between a cell's two interfaces", "chemical_potentials_against_the_elements_eV": {"Be": -0.47, "Te": -0.47, "Mo": -0.53, "B": -0.53}, "cells": [{"contact_face": "(001)", "contact_strains_percent": [1.6, 1.6], "area_angstrom2": 80.1, "formula": "B80Be40Mo80Te46", "electron_barrier_eV": 2.27, "hole_barrier_eV": 0.14, "interface_energy_J_per_m2": 2.09, "rough_electron_barriers_at_the_semiconductors_upper_and_lower_faces_from_the_field_in_its_middle_eV": [2.0, 2.54], "k_mesh": [4, 4, 1], "largest_force_eV_per_angstrom": 0.044, "relaxation_settled": true, "thickest_mixed_layer_angstrom": 0.0, "contact_atoms": 160, "contact_atoms_over_3.6_angstrom_from_the_semiconductors": 122, "structure_from_the_learned_potential": {"lattice_angstrom": [[4.002, 8.005, 0.0], [-8.005, 4.002, 0.0], [3.625, -2.145, 46.538]], "species": ["Mo", "Mo", "Mo", "Mo", "Mo", "Mo", "Mo", "Mo", "B", "B", "B", "B", "B", "B", "B", "B", "B", "B", "B", "B", "B", "B", "B", "B", "Mo", "Mo", "Mo", "Mo", "Mo", "Mo", "Mo", "Mo", "Be", "Be", "Te", "Te", "Te", "Te", "Te", "Be", "Be", "Be", "Te", "Te", "Te", "Te", "Te", "Be", "Be", "Be", "Be", "Be", "Te", "Te", "Te", "Te", "Te", "Be", "Be", "Be", "Be", "Be", "Te", "Te", "Te", "Te", "Te", "Be", "Be", "Be", "Be", "Be", "Te", "Te", "Te", "Te", "Te", "Be", "Be", "Be", "Be", "Be", "Te", "Te", "Te", "Te", "Te", "Be", "Be", "Be", "Be", "Be", "Te", "Te", "Te", "Te", "Te", "Be", "Be", "Be", "Be", "Be", "Te", "Te", "Te", "Te", "Te", "Be", "Be", "Be", "Be", "Te", "Te", "Te", "Te", "Te", "Te", "Be", "Mo", "Mo", "Mo", "Mo", "Mo", "Mo", "Mo", "Mo", "B", "B", "B", "B", "B", "B", "B", "B", "B", "B", "B", "B", "B", "B", "B", "B", "Mo", "Mo", "Mo", "Mo", "Mo", "Mo", "Mo", "Mo", "Mo", "Mo", "Mo", "Mo", "Mo", "Mo", "Mo", "Mo", "B", "B", "B", "B", "B", "B", "B", "B", "B", "B", "B", "B", "B", "B", "B", "B", "Mo", "Mo", "Mo", "Mo", "Mo", "Mo", "Mo", "Mo", "Mo", "Mo", "Mo", "Mo", "Mo", "Mo", "Mo", "Mo", "B", "B", "B", "B", "B", "B", "B", "B", "B", "B", "B", "B", "B", "B", "B", "B", "Mo", "Mo", "Mo", "Mo", "Mo", "Mo", "Mo", "Mo", "Mo", "Mo", "Mo", "Mo", "Mo", "Mo", "Mo", "Mo", "B", "B", "B", "B", "B", "B", "B", "B", "B", "B", "B", "B", "B", "B", "B", "B", "Mo", "Mo", "Mo", "Mo", "Mo", "Mo", "Mo", "Mo"], "cartesian_positions_angstrom": [[-4.418, 4.228, -16.069], [-3.437, 11.231, -16.051], [-2.424, 8.183, -16.052], [0.594, 9.217, -16.048], [-1.416, 5.236, -16.041], [1.568, 6.247, -16.033], [-5.432, 7.214, -16.02], [-0.398, 2.201, -15.996], [-1.424, 10.221, -15.379], [-4.439, 9.228, -15.348], [-3.417, 6.212, -15.343], [-2.378, 3.213, -15.317], [0.588, 4.217, -15.3], [-0.426, 7.238, -15.303], [-6.444, 5.195, -15.293], [2.57, 8.241, -15.241], [0.064, 5.735, -14.383], [-2.881, 4.672, -14.345], [-0.982, 8.706, -14.347], [3.031, 6.772, -14.333], [-3.928, 7.735, -14.328], [-5.923, 3.726, -14.322], [1.117, 2.704, -14.3], [-1.907, 1.717, -14.293], [-2.955, 9.74, -13.752], [-3.914, 2.692, -13.732], [-4.868, 5.71, -13.68], [2.098, 4.792, -13.628], [-1.971, 6.662, -13.602], [0.978, 7.798, -13.582], [-0.854, 3.715, -13.553], [0.084, 0.685, -13.524], [-2.972, 4.509, -12.42], [-6.557, 6.729, -12.385], [0.107, 5.823, -11.783], [-3.998, 10.358, -11.353], [-3.658, 6.359, -11.282], [-0.402, 2.171, -11.256], [0.067, 9.612, -11.261], [2.212, 6.018, -9.62], [-1.984, 9.929, -9.726], [-2.177, 2.024, -9.623], [-5.974, 4.064, -8.612], [-5.988, 7.956, -8.568], [-2.022, 4.088, -8.508], [-2.003, 7.92, -8.468], [1.993, 8.001, -8.362], [-0.005, 4.013, -7.146], [-4.004, 8.022, -7.105], [-4.02, 3.998, -7.128], [-7.874, 3.981, -7.08], [-0.087, 8.01, -7.007], [-0.003, 10.026, -5.636], [-4.016, 6.004, -5.662], [-3.995, 10.002, -5.641], [0.019, 2.006, -5.674], [-0.006, 5.983, -5.642], [2.001, 6.004, -4.245], [-2.001, 2.001, -4.245], [-2.001, 6.004, -4.245], [-2.001, 10.006, -4.245], [-6.004, 6.004, -4.245], [2.001, 8.005, -2.83], [-2.001, 4.002, -2.83], [-2.001, 8.005, -2.83], [-6.004, 4.002, -2.83], [-6.004, 8.005, -2.83], [-4.002, 8.005, -1.415], [0.0, 0.0, -1.415], [0.0, 4.002, -1.415], [0.0, 8.005, -1.415], [-4.002, 4.002, -1.415], [-4.002, 10.006, 0.0], [0.0, 2.001, 0.0], [0.0, 6.004, 0.0], [0.0, 10.006, 0.0], [-4.002, 6.004, 0.0], [-2.001, 6.004, 1.415], [-2.001, 10.006, 1.415], [-6.004, 6.004, 1.415], [2.001, 6.004, 1.415], [-2.001, 2.001, 1.415], [-2.001, 8.005, 2.83], [-6.004, 4.002, 2.83], [-6.004, 8.005, 2.83], [2.001, 8.005, 2.83], [-2.001, 4.002, 2.83], [0.0, 4.002, 4.245], [0.0, 8.005, 4.245], [-4.002, 4.002, 4.245], [-4.002, 8.005, 4.245], [4.002, 8.005, 4.245], [-0.033, 6.003, 5.659], [-0.028, 10.021, 5.659], [-3.996, 5.993, 5.694], [-3.972, 9.996, 5.63], [0.006, 2.0, 5.657], [2.021, 5.966, 6.963], [-2.019, 2.1, 7.046], [-6.014, 5.912, 7.119], [-2.018, 10.087, 7.12], [-2.008, 5.938, 7.17], [1.963, 7.976, 8.306], [-5.962, 8.009, 8.453], [-2.026, 3.972, 8.576], [-5.985, 3.98, 8.606], [-2.042, 8.075, 8.594], [0.034, 3.986, 9.825], [0.03, 7.739, 9.81], [-0.059, 0.1, 9.808], [-4.089, 8.236, 9.974], [3.141, 6.303, 11.358], [-2.556, 1.407, 11.396], [-0.289, 5.819, 11.378], [0.669, 2.225, 11.406], [-3.818, 6.47, 11.836], [-1.752, 10.082, 12.032], [-2.866, 3.285, 12.579], [1.265, 6.063, 13.656], [-1.854, 5.19, 13.671], [-0.865, 2.053, 13.67], [-5.811, 6.978, 13.713], [-3.759, 10.988, 13.791], [0.211, 9.137, 13.821], [-4.806, 4.076, 13.812], [-2.768, 8.08, 13.838], [0.193, 4.065, 14.362], [-0.756, 7.108, 14.422], [2.215, 8.052, 14.423], [-6.837, 5.041, 14.434], [-4.816, 9.026, 14.436], [-2.781, 3.127, 14.473], [-3.814, 6.078, 14.537], [-1.784, 10.074, 14.581], [-0.293, 5.573, 15.347], [0.67, 2.567, 15.397], [2.712, 6.559, 15.437], [-4.313, 7.575, 15.462], [-3.299, 4.597, 15.471], [-2.301, 1.568, 15.48], [-6.299, 3.587, 15.489], [-1.277, 8.577, 15.518], [1.684, 4.568, 16.099], [-1.295, 3.595, 16.107], [0.724, 7.534, 16.133], [-0.305, 0.579, 16.135], [-2.268, 6.574, 16.162], [-5.334, 5.598, 16.169], [-3.31, 9.582, 16.186], [-4.287, 2.608, 16.189], [-4.302, 7.58, 17.933], [-3.3, 4.589, 17.939], [-0.295, 5.576, 17.924], [0.695, 2.58, 17.925], [-6.305, 3.582, 17.946], [-1.29, 8.579, 17.945], [-2.3, 1.577, 17.932], [2.705, 6.574, 17.931], [-5.307, 5.583, 18.633], [-4.3, 2.579, 18.639], [-1.303, 3.577, 18.614], [-0.304, 0.576, 18.622], [-3.298, 9.579, 18.639], [-2.297, 6.58, 18.632], [0.706, 7.576, 18.622], [1.702, 4.575, 18.614], [-3.802, 6.082, 19.659], [-2.801, 3.078, 19.653], [0.199, 4.077, 19.647], [-6.808, 5.083, 19.656], [-1.799, 10.081, 19.663], [-0.796, 7.075, 19.655], [2.202, 8.078, 19.651], [-4.802, 9.079, 19.654], [-5.806, 7.083, 20.342], [-4.802, 4.083, 20.348], [-1.796, 5.08, 20.342], [-0.8, 2.079, 20.341], [-3.804, 11.084, 20.346], [-2.8, 8.08, 20.348], [0.206, 9.08, 20.346], [1.202, 6.076, 20.34], [-3.8, 6.079, 22.124], [-2.799, 3.078, 22.123], [0.202, 4.077, 22.122], [-6.803, 5.079, 22.124], [-1.798, 10.081, 22.125], [-0.797, 7.079, 22.124], [2.204, 8.079, 22.123], [-4.8, 9.08, 22.123], [-5.803, 7.078, 22.814], [-4.802, 4.077, 22.815], [-1.8, 5.077, 22.814], [-0.8, 2.075, 22.814], [-3.801, 11.08, 22.814], [-2.8, 8.079, 22.815], [0.201, 9.079, 22.815], [1.202, 6.077, 22.813], [-5.301, 5.577, 23.844], [-4.3, 2.575, 23.844], [-1.299, 3.575, 23.843], [-0.298, 0.573, 23.843], [-3.3, 9.579, 23.843], [-2.299, 6.577, 23.844], [0.702, 7.577, 23.843], [1.702, 4.575, 23.842], [-4.299, 7.578, 24.533], [-3.299, 4.576, 24.533], [-0.297, 5.576, 24.532], [0.704, 2.575, 24.532], [-6.3, 3.576, 24.532], [-1.297, 8.578, 24.533], [-2.298, 1.574, 24.532], [2.705, 6.576, 24.531], [1.704, 4.575, 26.31], [-5.298, 5.575, 26.314], [-2.301, 6.577, 26.314], [-1.301, 3.575, 26.312], [-0.294, 0.572, 26.311], [-3.297, 9.58, 26.313], [-4.301, 2.577, 26.315], [0.701, 7.577, 26.311], [0.704, 2.57, 27.0], [-6.3, 3.575, 27.005], [-3.3, 4.575, 27.008], [-2.3, 1.572, 26.999], [2.703, 6.576, 26.997], [-4.3, 7.575, 27.004], [-1.3, 8.578, 27.004], [-0.301, 5.576, 26.999], [-5.801, 7.075, 28.029], [-4.798, 4.076, 28.04], [-1.802, 5.076, 28.033], [-0.798, 2.07, 28.02], [-3.8, 11.08, 28.024], [-2.8, 8.077, 28.033], [0.201, 9.077, 28.026], [1.2, 6.075, 28.023], [0.198, 4.073, 28.716], [-6.797, 5.073, 28.73], [-3.8, 6.078, 28.732], [-2.797, 3.074, 28.728], [2.201, 8.077, 28.722], [-4.8, 9.083, 28.719], [-1.798, 10.084, 28.73], [-0.799, 7.078, 28.725]]}, "structure_relaxed_in_r2scan": {"lattice_angstrom": [[4.002, 8.005, 0.0], [-8.005, 4.002, 0.0], [3.669, -2.179, 46.616]], "species": ["Mo", "Mo", "Mo", "Mo", "Mo", "Mo", "Mo", "Mo", "B", "B", "B", "B", "B", "B", "B", "B", "B", "B", "B", "B", "B", "B", "B", "B", "Mo", "Mo", "Mo", "Mo", "Mo", "Mo", "Mo", "Mo", "Be", "Be", "Te", "Te", "Te", "Te", "Te", "Be", "Be", "Be", "Te", "Te", "Te", "Te", "Te", "Be", "Be", "Be", "Be", "Be", "Te", "Te", "Te", "Te", "Te", "Be", "Be", "Be", "Be", "Be", "Te", "Te", "Te", "Te", "Te", "Be", "Be", "Be", "Be", "Be", "Te", "Te", "Te", "Te", "Te", "Be", "Be", "Be", "Be", "Be", "Te", "Te", "Te", "Te", "Te", "Be", "Be", "Be", "Be", "Be", "Te", "Te", "Te", "Te", "Te", "Be", "Be", "Be", "Be", "Be", "Te", "Te", "Te", "Te", "Te", "Be", "Be", "Be", "Be", "Te", "Te", "Te", "Te", "Te", "Te", "Be", "Mo", "Mo", "Mo", "Mo", "Mo", "Mo", "Mo", "Mo", "B", "B", "B", "B", "B", "B", "B", "B", "B", "B", "B", "B", "B", "B", "B", "B", "Mo", "Mo", "Mo", "Mo", "Mo", "Mo", "Mo", "Mo", "Mo", "Mo", "Mo", "Mo", "Mo", "Mo", "Mo", "Mo", "B", "B", "B", "B", "B", "B", "B", "B", "B", "B", "B", "B", "B", "B", "B", "B", "Mo", "Mo", "Mo", "Mo", "Mo", "Mo", "Mo", "Mo", "Mo", "Mo", "Mo", "Mo", "Mo", "Mo", "Mo", "Mo", "B", "B", "B", "B", "B", "B", "B", "B", "B", "B", "B", "B", "B", "B", "B", "B", "Mo", "Mo", "Mo", "Mo", "Mo", "Mo", "Mo", "Mo", "Mo", "Mo", "Mo", "Mo", "Mo", "Mo", "Mo", "Mo", "B", "B", "B", "B", "B", "B", "B", "B", "B", "B", "B", "B", "B", "B", "B", "B", "Mo", "Mo", "Mo", "Mo", "Mo", "Mo", "Mo", "Mo"], "cartesian_positions_angstrom": [[-4.464, 4.258, -16.112], [-3.464, 11.272, -16.103], [-2.447, 8.234, -16.102], [0.537, 9.245, -16.092], [-1.458, 5.259, -16.09], [1.55, 6.268, -16.086], [-5.464, 7.272, -16.089], [-0.44, 2.266, -16.062], [-1.467, 10.263, -15.394], [-4.444, 9.277, -15.361], [-3.455, 6.26, -15.382], [-2.44, 3.25, -15.351], [0.552, 4.252, -15.336], [-0.467, 7.269, -15.326], [-6.466, 5.25, -15.33], [2.537, 8.279, -15.304], [0.032, 5.761, -14.449], [-2.936, 4.714, -14.372], [-1.029, 8.739, -14.352], [3.016, 6.82, -14.36], [-3.954, 7.782, -14.382], [-5.96, 3.766, -14.361], [1.096, 2.757, -14.321], [-1.958, 1.754, -14.353], [-2.977, 9.782, -13.763], [-3.961, 2.728, -13.763], [-4.901, 5.771, -13.735], [2.071, 4.809, -13.671], [-2.031, 6.726, -13.643], [0.963, 7.834, -13.642], [-0.925, 3.746, -13.619], [0.052, 0.75, -13.63], [-3.041, 4.476, -12.393], [-6.46, 6.74, -12.292], [0.078, 5.859, -11.863], [-3.979, 10.142, -11.278], [-3.766, 6.365, -11.282], [-0.405, 2.177, -11.305], [0.058, 9.696, -11.25], [2.324, 6.012, -9.539], [-1.967, 9.878, -9.748], [-2.168, 2.034, -9.649], [-5.974, 4.007, -8.602], [-5.999, 7.953, -8.518], [-2.01, 4.08, -8.476], [-1.99, 7.895, -8.45], [1.999, 8.023, -8.365], [-0.002, 4.013, -7.1], [-3.992, 8.002, -7.081], [-4.023, 3.989, -7.114], [-7.881, 3.975, -7.07], [-0.068, 7.999, -7.0], [0.0, 10.018, -5.639], [-4.015, 5.992, -5.659], [-3.993, 9.996, -5.643], [0.02, 1.996, -5.668], [-0.004, 5.986, -5.632], [2.001, 6.004, -4.245], [-2.001, 2.001, -4.245], [-2.001, 6.004, -4.245], [-2.001, 10.006, -4.245], [-6.004, 6.004, -4.245], [2.001, 8.005, -2.83], [-2.001, 4.002, -2.83], [-2.001, 8.005, -2.83], [-6.004, 4.002, -2.83], [-6.004, 8.005, -2.83], [-4.002, 8.005, -1.415], [0.0, 0.0, -1.415], [0.0, 4.002, -1.415], [0.0, 8.005, -1.415], [-4.002, 4.002, -1.415], [-4.002, 10.006, 0.0], [0.0, 2.001, 0.0], [0.0, 6.004, 0.0], [0.0, 10.006, 0.0], [-4.002, 6.004, 0.0], [-2.001, 6.004, 1.415], [-2.001, 10.006, 1.415], [-6.004, 6.004, 1.415], [2.001, 6.004, 1.415], [-2.001, 2.001, 1.415], [-2.001, 8.005, 2.83], [-6.004, 4.002, 2.83], [-6.004, 8.005, 2.83], [2.001, 8.005, 2.83], [-2.001, 4.002, 2.83], [0.0, 4.002, 4.245], [0.0, 8.005, 4.245], [-4.002, 4.002, 4.245], [-4.002, 8.005, 4.245], [4.002, 8.005, 4.245], [-0.036, 6.002, 5.656], [-0.033, 10.022, 5.654], [-3.998, 5.991, 5.689], [-3.98, 9.995, 5.632], [-0.0, 2.001, 5.655], [2.011, 5.968, 6.948], [-2.027, 2.106, 7.023], [-6.017, 5.918, 7.087], [-2.019, 10.08, 7.098], [-2.009, 5.927, 7.14], [1.927, 7.984, 8.286], [-5.973, 8.01, 8.437], [-2.034, 3.972, 8.568], [-5.985, 3.986, 8.575], [-2.049, 8.06, 8.588], [0.032, 3.973, 9.809], [0.001, 7.736, 9.805], [-0.079, 0.038, 9.688], [-4.097, 8.269, 9.92], [3.193, 6.3, 11.291], [-2.557, 1.383, 11.396], [-0.278, 5.803, 11.355], [0.683, 2.225, 11.374], [-3.823, 6.319, 11.857], [-1.739, 10.104, 12.031], [-2.829, 3.323, 12.526], [1.25, 6.085, 13.69], [-1.809, 5.177, 13.713], [-0.834, 2.049, 13.682], [-5.806, 7.016, 13.732], [-3.755, 11.028, 13.788], [0.218, 9.124, 13.837], [-4.78, 4.096, 13.805], [-2.763, 8.078, 13.834], [0.212, 4.088, 14.373], [-0.744, 7.122, 14.436], [2.226, 8.069, 14.429], [-6.825, 5.053, 14.437], [-4.81, 9.051, 14.435], [-2.762, 3.125, 14.47], [-3.791, 6.087, 14.565], [-1.778, 10.088, 14.609], [-0.276, 5.582, 15.39], [0.701, 2.581, 15.412], [2.73, 6.585, 15.446], [-4.299, 7.588, 15.456], [-3.285, 4.594, 15.475], [-2.291, 1.568, 15.481], [-6.287, 3.589, 15.488], [-1.279, 8.581, 15.511], [1.713, 4.589, 16.125], [-1.282, 3.585, 16.13], [0.724, 7.56, 16.163], [-0.289, 0.596, 16.154], [-2.257, 6.576, 16.194], [-5.311, 5.586, 16.187], [-3.312, 9.582, 16.202], [-4.267, 2.603, 16.215], [-4.284, 7.582, 17.94], [-3.292, 4.592, 17.949], [-0.284, 5.585, 17.929], [0.714, 2.585, 17.926], [-6.29, 3.58, 17.954], [-1.282, 8.593, 17.955], [-2.293, 1.583, 17.942], [2.718, 6.584, 17.938], [-5.29, 5.586, 18.648], [-4.289, 2.586, 18.655], [-1.285, 3.584, 18.63], [-0.289, 0.583, 18.637], [-3.288, 9.586, 18.652], [-2.284, 6.585, 18.65], [0.718, 7.584, 18.64], [1.716, 4.583, 18.631], [-3.789, 6.085, 19.671], [-2.782, 3.086, 19.662], [0.215, 4.083, 19.652], [-6.796, 5.088, 19.66], [-1.787, 10.088, 19.68], [-0.781, 7.083, 19.665], [2.217, 8.086, 19.66], [-4.794, 9.084, 19.661], [-5.79, 7.085, 20.36], [-4.788, 4.086, 20.374], [-1.786, 5.083, 20.364], [-0.787, 2.084, 20.358], [-3.794, 11.087, 20.368], [-2.791, 8.084, 20.373], [0.22, 9.088, 20.37], [1.215, 6.086, 20.36], [-3.789, 6.084, 22.149], [-2.79, 3.082, 22.144], [0.212, 4.085, 22.144], [-6.791, 5.084, 22.143], [-1.788, 10.084, 22.146], [-0.789, 7.087, 22.144], [2.214, 8.085, 22.144], [-4.79, 9.084, 22.145], [-5.792, 7.084, 22.839], [-4.792, 4.084, 22.843], [-1.787, 5.085, 22.839], [-0.788, 2.082, 22.838], [-3.79, 11.088, 22.84], [-2.789, 8.085, 22.844], [0.212, 9.085, 22.841], [1.214, 6.084, 22.837], [-5.291, 5.584, 23.866], [-4.292, 2.581, 23.867], [-1.289, 3.583, 23.864], [-0.288, 0.581, 23.864], [-3.289, 9.588, 23.867], [-2.288, 6.583, 23.868], [0.713, 7.584, 23.865], [1.714, 4.583, 23.866], [-4.29, 7.585, 24.56], [-3.289, 4.582, 24.561], [-0.288, 5.585, 24.559], [0.711, 2.581, 24.556], [-6.292, 3.586, 24.56], [-1.288, 8.584, 24.559], [-2.29, 1.581, 24.555], [2.714, 6.585, 24.558], [1.714, 4.581, 26.343], [-5.29, 5.583, 26.344], [-2.292, 6.585, 26.342], [-1.289, 3.581, 26.34], [-0.287, 0.582, 26.339], [-3.291, 9.585, 26.344], [-4.291, 2.582, 26.342], [0.712, 7.584, 26.34], [0.715, 2.58, 27.042], [-6.291, 3.582, 27.039], [-3.29, 4.585, 27.043], [-2.289, 1.582, 27.034], [2.713, 6.582, 27.037], [-4.29, 7.582, 27.044], [-1.29, 8.588, 27.042], [-0.29, 5.584, 27.04], [-5.793, 7.082, 28.066], [-4.792, 4.083, 28.071], [-1.789, 5.084, 28.063], [-0.792, 2.078, 28.052], [-3.791, 11.086, 28.06], [-2.784, 8.086, 28.064], [0.214, 9.089, 28.059], [1.214, 6.081, 28.058], [0.207, 4.081, 28.766], [-6.794, 5.072, 28.768], [-3.789, 6.085, 28.777], [-2.793, 3.083, 28.77], [2.212, 8.084, 28.763], [-4.78, 9.083, 28.77], [-1.789, 10.09, 28.775], [-0.788, 7.088, 28.77]]}}], "notes_on_the_results": {"notes": ["in cell 1 the two interfaces together are rich in the semiconductor's anions, as the search could choose among a face's endings and add atoms; a real contact with fewer to draw on could have another barrier", "the chemical potentials given are in the middle of the range that the two crystals allow; the search could add or remove atoms at those, as if from a reservoir, and the interface energy includes what that gained; had the two crystals been their only source, with pure elements left over, the same cells would give about 2.4 J/m², or less if those elements reacted in turn", "at hole barriers under 0.00 eV the Fermi level is inside r²SCAN's own valence band, whose holes may hold the barrier up"]}, "run_times": ["structure search with the learned potential PET-MAD, 3 runs (228 to 303 atoms): 1,068 to 1,582 s each on 16 vCPUs (AMD EPYC).", "r²SCAN relaxation in our DFT code (246 atoms): 981 s on 16 vCPUs (AMD EPYC).", "r²SCAN single point in our DFT code (246 atoms): 919 s on 60 vCPUs (AMD EPYC)."]}